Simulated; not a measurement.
{"formula": "Cr23C6", "space_group": "Fm-3m", "property": "orbital make-up of the electronic states", "method": {"name": "r²SCAN, with Löwdin's projections of the states", "program": "our DFT code", "known_error": "In our tests on 61 crystals, our DFT code and VASP agreed within 0.05 eV on a centre and 1 point on a share nine times in ten, but another choice of orbitals often changes a share by 10 to 60% of itself, and typically moves a centre by 0.1 eV, or by 0.3 for an early metal's d and 0.7 for a metal's p."}, "notes": ["Our DFT code projects the states on free atoms' orbitals, made orthogonal by Löwdin's method, and our own script averages over energy, so counts and shares are approximate.", "A shell's centre is the mean energy of the middle 80% of its filled states, over all its element's atoms, and its marks are the means around their 10% and 90% points. Its count includes its share of the bonds, so a formally empty shell has one too.", "Energies are from the Fermi level, and states are counted down to −17 eV. A shell may have gaps between its marks, so its centre is a mean and needn't be a level. Weight in a distant band can pull a mark far out, and the centre too.", "Densities of states are of both spins, and are converged to about 5%, except beside narrow peaks and in dips. Those at the Fermi level are averaged over about 0.1 eV, so beside a steep edge they take in its tail.", "The rest of the states lies in shells that aren't named, such as most elements' outer s, or in no orbital, as between the atoms. Most metals' empty p shells aren't projected on, so their neighbours' counts and shares take in part of that weight.", "The remaining notes are on the crystal's structure and ground state.", "r²SCAN puts the magnetic metals Cr, Fe and Co too low in energy beside many of their compounds, so one that has been made can seem unstable, most of all where that element is among its competing phases.", "r²SCAN can give a metal moments that are too large, or that the real one lacks, and can choose the wrong order."], "caution": "The crystal's structure or ground state is in some doubt; see the notes after the results.", "structure": {"cell": {"a": 10.715}, "sites": [["Cr", "4a", 0, 0, 0], ["Cr", "8c", 0.25, 0.25, 0.25], ["Cr", "32f", 0.3824, 0.3824, 0.3824], ["Cr", "48h", 0, 0.17, 0.17], ["C", "24e", 0.2733, 0, 0]], "relaxed_in": "r²SCAN", "starting_structure": "a measured one from the Crystallography Open Database"}, "values": {"filled_shells": {"Cr 3d": {"electrons_per_atom": 5.0, "centre_eV": -2.36, "lower_mark_eV": -5.0, "upper_mark_eV": -0.7}, "C 2p": {"electrons_per_atom": 3.4, "centre_eV": -4.9, "lower_mark_eV": -6.5, "upper_mark_eV": -2.2}}, "states_at_the_fermi_level_per_eV_per_atom": 0.51, "mean_states_per_eV_per_atom_in_ranges_from_the_fermi_level": {"−1.5 to 0 eV": 0.84, "−0.3 to 0 eV": 0.56, "0 to 0.3 eV": 0.61, "0 to 1.5 eV": 0.86}, "shares_at_the_fermi_level_percent": {"Cr 3d": 91, "C 2p": 3, "the rest": 6}, "states_at_the_fermi_level_per_eV_per_atom_of_its_element": {"Cr 3d": 0.59, "C 2p": 0.066}}, "ground_state": {"method": "r²SCAN", "program": "our DFT code", "energy_above_hull_meV_per_atom": 95, "magnetic_order": "ferrimagnetic", "kind_of_order_is_decided_in_this_method": false}, "notes_on_the_results": {"notes": ["Within 1.5 eV of the Fermi level the density of states, per eV and atom and averaged over about 0.1 eV, is highest (1.26) at the upper end of that range. Within 1.5 eV of the Fermi level it is lowest (0.50) at −0.05 eV.", "The remaining notes are on the crystal's structure and ground state.", "The magnetic order is undecided, since most of the net moment is that of Cr spins, alone or in chains or layers, on which the other spins' couplings largely cancel, and no order was obtained that differs only in that these alternate.", "In its magnetic order, a distortion strains the crystal by up to 0.3% and shifts atoms by up to 0.07 Å, which is averaged out in the structure that is given."]}, "run_times": {"this_property": ["Our DFT code, r²SCAN single point with density of states (29 atoms, 252 k-points, 1,452-point k-mesh for the density of states, spin-polarised): 19 min on 16 vCPUs (AMD EPYC)."]}}